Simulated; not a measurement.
{"title": "CHF₃ breaking its C–F bond, on bare hexagonal La₂O₃(0001)", "sort": "an etchant's dissociation", "process": "chemical etching, by neutral molecules or atoms in a vacuum, with no ions, light or solvent", "equation": "the surface + CHF₃(g) → CHF₂ (on 1 La and 1 O) + F (on 3 La), with the surface's La58–O85 formed", "notation": "A star marks an atom that is bound to the rest of the solid, a dot a dangling bond, and (g) one molecule or atom in the gas.", "surface": "bare hexagonal La₂O₃(0001).", "molecules": ["CHF₃, trifluoromethane"], "series": [{"series": "A molecule breaks one of its bonds on a bare surface (the surface: bare hexagonal La₂O₃(0001))", "what_changes": "the etchant", "here": "CHF₃"}, {"series": "A molecule breaks one of its bonds on a bare surface (the etchant: CHF₃)", "what_changes": "the surface and its site", "here": "bare hexagonal La₂O₃(0001)"}], "method": {"slab": "The slab was cut from the bulk crystal, with 2 layers of five planes, of which the lowest is held. Its back is bare and relaxed. For this record DFT relaxed all but the 45 held atoms of the slab's 90 (La₃₆O₅₄), in a periodic cell of 11.79 by 11.79 Å at 120° (1.20 nm²) that is 27.5 Å high. The cell's sides and the held atoms' places were set beforehand, with our DFT code, another plane-wave PAW code.", "dft": "Plane-wave PAW DFT in VASP 6.6.1, with a cutoff of 500 eV, the Γ point alone, Gaussian smearing of 0.01 eV and a dipole correction. Each gas is one molecule in a box, at the same cutoff. The PAW datasets are VASP's C_GW_new, F_GW_new, H_GW, La_GW and O_GW_new, whose projectors are applied in real space on slabs. Structures were converged on r²SCAN+rVV10's own forces, to 0.03 eV/Å unless a doubt says otherwise, by our optimiser, in which a learned potential only chooses the next point. Each energy is then a single point from a fresh start, with its total moment held at a whole number. Where a closed shell on a slab had orbitals that polarise easily, or a narrow gap, a start with opposed moments was tried too, and a triplet if that won, if the gap was narrow or, in r²SCAN+rVV10, if one atom had filled and empty levels close together. A molecule with a small gap was tried at other total moments. Other methods began from r²SCAN+rVV10's moments, and on a slab kept an open shell's total. The lowest state is given, and that search can miss a lower one. The values in HSE06-D3(BJ), rev-vdW-DF2 and RPBE are such single points on r²SCAN+rVV10's structures, and not those methods' own minima or saddles. RPBE has no dispersion term, so can put a state that dispersion binds, as it does a large adsorbed molecule, far too high. Short launches in RPBE start each run, seed its spins, and print the charges of r²SCAN+rVV10's orbitals, which they then hold still. Their energies and forces, of which VASP can warn, aren't used. HSE06's exact exchange is on VASP's coarser grid (PRECFOCK = Fast), which by an estimate puts about 1% of such cases off by 0.02 to 0.05 eV, or over 10% of a small value.", "search": "Paths were searched with the potential PET-MAD (PET-MAD-S 1.6, learned from r²SCAN without spin), with D3(BJ) added. From 1 choice of reacting atoms it relaxed 100 poses with the bonds half made, tried to climb from 7 of them to saddles, and drove the bonds from 10 other starts, and found 4 paths, repeats included. 4 of the lowest paths were then tried in DFT. The record gives one that runs downhill from the gas if there is one, and otherwise the lowest, preferring those without side reactions. Each saddle has a negative curvature in DFT, and was followed down on both sides. A lower path, or another reaction altogether, may exist. Any barrier between the gas and the path's start wasn't searched for in DFT. Beside those counts, a second search from 26 new starts, with another learned potential, offered DFT two further paths. The path that is given came from it. The lowest product was sought from poses of the whole gas, and then by 198 relaxations in another learned potential, with the fragments set down at random sites or as in like cases' products. DFT relaxed 4 of the forms that those searches gave. The times that are listed leave out those searches' runs on the potentials.", "zero_point_terms": "They are harmonic, from the vibrations of 14 atoms at and around the reacting bonds, with all the others held. DFT's are from central differences of 0.03 Å, which soften the turning of an X–H, so that a free H₂'s or HF's reads up to about 200i cm⁻¹. "}, "known_errors": ["This sort of step hasn't been checked against measurements. Where 17 saddles from the same search were set against experiments, mostly for small molecules on silicon and metals, r²SCAN+rVV10's energy from the gas was off by 0.38 eV on average (70% of their mean size), and too low in 16. These checks, and any counts of repeated searches, are from calculations in our DFT code, another code. The quickest 26 of 28 steps that were searched afresh in both codes had the same sort of outcome, though in one a search found only a part of the path. Their r²SCAN+rVV10 barriers and other energies differed by a mean 0.018 eV (under 2%), and by at most 0.05 eV but for two reaction energies (0.13 and 0.28 eV), whose searches probably found different products. The other 2 weren't compared.", "In a random 44 steps with a whole barrier, a harder search from another seed moved that by a mean 0.04 eV (3%), and lowered no highest saddle by over 0.05 eV, but in two it found only a barrier 0.3 or 0.5 eV (5 or 48%) higher. Of eight with a partial or stray path, it lowered one by 1.05 eV (75% of those barriers' mean). Of 11 with no barrier, it gave a saddle in one. ", "Energies are electronic ones, extrapolated to no smearing, with no zero-point, thermal or entropy terms and no spin–orbit coupling. They hold for this slab and coverage, and the slab's size wasn't varied for this case.", "The usual search tries only some starts, at nearby pairs of sites, so for a dissociation it can miss a much easier route, such as an attack from another side or by a farther atom."], "doubts": ["Some of these results are doubtful; see the notes after them."], "reacting_bonds": {"mechanism_searched": "One C–F bond parts. The halves were drawn towards open atoms of the surface, but are free to end anywhere, or to part further.", "site_and_mechanism": "with F drawn to La and C to O", "bonds_to_break": ["F93–C91"], "pairs_that_the_search_drew_together": ["La73–F93", "O82–C91"]}, "outcome": "One saddle was found on the path. The lowest product found with no other bond of the gas parted is CHF₂ (on 2 La and 1 O) + F (on 3 La).", "values": [{"quantity": "barrier", "definition": "The energy of the saddle less that of the path's start.", "eV": {"r²SCAN+rVV10": 2.12, "HSE06-D3(BJ)": 2.47, "rev-vdW-DF2": 2.0, "RPBE": 2.34}, "agreement": "The slab's 3 methods with dispersion span 0.47 eV, or 22% of r²SCAN+rVV10's value.", "zero_point_term_to_add_eV": {"r²SCAN+rVV10": -0.07}}, {"quantity": "saddle's energy from the gas", "definition": "The energy of the saddle less that of the reactants apart. It's negative where the saddle lies below the gas's level.", "eV": {"r²SCAN+rVV10": 1.73, "HSE06-D3(BJ)": 2.12, "rev-vdW-DF2": 1.71, "RPBE": 2.44}, "agreement": "The slab's 3 methods with dispersion agree on the sign, and span 0.41 eV, or 24% of r²SCAN+rVV10's value. RPBE, without dispersion, has the same sign as r²SCAN+rVV10.", "zero_point_term_to_add_eV": {"r²SCAN+rVV10": -0.04}}, {"quantity": "reverse barrier", "definition": "The energy of the saddle less that of the path's end.", "eV": {"r²SCAN+rVV10": 3.77, "HSE06-D3(BJ)": 4.07, "rev-vdW-DF2": 3.49, "RPBE": 3.52}, "agreement": "The slab's 3 methods with dispersion span 0.58 eV, or 15% of r²SCAN+rVV10's value.", "zero_point_term_to_add_eV": {"r²SCAN+rVV10": -0.07}}, {"quantity": "largest rise", "definition": "Each method's own largest rise from one state to a later one, between the reactants and the products, among the states that it calculated. In r²SCAN+rVV10 it's from the path's start to the saddle.", "eV": {"r²SCAN+rVV10": 2.12, "HSE06-D3(BJ)": 2.47, "rev-vdW-DF2": 2.0, "RPBE": 2.44}, "agreement": "The slab's 3 methods with dispersion span 0.47 eV, or 22% of r²SCAN+rVV10's value.", "zero_point_term_to_add_eV": {"r²SCAN+rVV10": -0.07}}, {"quantity": "adsorption energy", "definition": "The energy of the path's start less that of the reactants apart. It's negative where the gas binds, before it reacts. Only places near the reacting sites were searched.", "eV": {"r²SCAN+rVV10": -0.39, "HSE06-D3(BJ)": -0.35, "rev-vdW-DF2": -0.3, "RPBE": 0.1}, "agreement": "The slab's 3 methods with dispersion agree on the sign, and span 0.09 eV, or 23% of r²SCAN+rVV10's value. RPBE, without dispersion, has the opposite sign to r²SCAN+rVV10.", "zero_point_term_to_add_eV": {"r²SCAN+rVV10": 0.03}}, {"quantity": "reaction energy", "definition": "The energy of the path's end less that of the reactants apart. It's negative where the step releases energy. The product is the minimum in which this path ends, and may not be the lowest.", "eV": {"r²SCAN+rVV10": -2.04, "HSE06-D3(BJ)": -1.95, "rev-vdW-DF2": -1.79, "RPBE": -1.08}, "agreement": "The slab's 3 methods with dispersion agree on the sign, and span 0.25 eV, or 12% of r²SCAN+rVV10's value. RPBE, without dispersion, has the same sign as r²SCAN+rVV10.", "zero_point_term_to_add_eV": {"r²SCAN+rVV10": 0.03}}, {"quantity": "reaction energy to the lowest product found", "definition": "The energy of the same bond's splitting, to the lowest product of a separate search over sites and conformers, which a learned potential proposed and DFT relaxed. No path to that product was calculated. This case's series take this value. In it C91 is bonded to H92, O82, F95 and F94; F93 is bonded to La73, La76 and La75. The lowest product also has La58–O85 formed, which its energy includes.", "eV": {"r²SCAN+rVV10": -2.3, "HSE06-D3(BJ)": -2.24, "rev-vdW-DF2": -2.05, "RPBE": -1.35}, "agreement": "The slab's 3 methods with dispersion agree on the sign, and span 0.25 eV, or 11% of r²SCAN+rVV10's value. RPBE, without dispersion, has the same sign as r²SCAN+rVV10."}], "rate_constants": {"about": "log₁₀ of rates in s⁻¹ over one saddle at one site, by harmonic transition-state theory. Each takes its method's energies, and r²SCAN+rVV10's quantum vibrations of the atoms that the zero-point terms cover, with those under 50 cm⁻¹ raised to that. The spread is that of the methods with dispersion. It isn't the whole error, since tunnelling, other paths, anharmonic motion and the other atoms' entropy are left out. None is given where a barrier is too low for the theory, or from a molecule that the method binds by under 3kT. They haven't been checked against measurements, and aren't rates of growth or etching.", "tables": [{"of": "From the gas over the saddle. It's for a free site and an ideal gas at 1 Torr, and holds while adsorbed molecules mostly desorb again. None is given where they would mostly fill the site.", "rates": [{"celsius": 25, "log10_per_second": {"r²SCAN+rVV10": -27.9, "HSE06-D3(BJ)": -34.5, "rev-vdW-DF2": -27.5, "RPBE": -39.9}, "spread_in_decades": 7.0}, {"celsius": 250, "log10_per_second": {"r²SCAN+rVV10": -15.2, "HSE06-D3(BJ)": -19.0, "rev-vdW-DF2": -15.0, "RPBE": -22.0}, "spread_in_decades": 4.0}, {"celsius": 600, "log10_per_second": {"r²SCAN+rVV10": -8.2, "HSE06-D3(BJ)": -10.5, "rev-vdW-DF2": -8.0, "RPBE": -12.3}, "spread_in_decades": 2.5}]}, {"of": "From the path's start over the saddle. The molecule can desorb instead, so this doesn't rank gases by how readily they react.", "rates": [{"celsius": 25, "log10_per_second": {"r²SCAN+rVV10": -22.2, "HSE06-D3(BJ)": -28.1, "rev-vdW-DF2": -20.2, "RPBE": null}, "spread_in_decades": 7.9}, {"celsius": 250, "log10_per_second": {"r²SCAN+rVV10": -7.2, "HSE06-D3(BJ)": -10.5, "rev-vdW-DF2": -6.0, "RPBE": null}, "spread_in_decades": 4.5}, {"celsius": 600, "log10_per_second": {"r²SCAN+rVV10": 0.9, "HSE06-D3(BJ)": -1.1, "rev-vdW-DF2": 1.6, "RPBE": null}, "spread_in_decades": 2.7}]}, {"of": "Backwards from the path's end over the saddle.", "rates": [{"celsius": 25, "log10_per_second": {"r²SCAN+rVV10": -49.9, "HSE06-D3(BJ)": -54.9, "rev-vdW-DF2": -45.1, "RPBE": -45.6}, "spread_in_decades": 9.8}, {"celsius": 250, "log10_per_second": {"r²SCAN+rVV10": -22.7, "HSE06-D3(BJ)": -25.6, "rev-vdW-DF2": -20.0, "RPBE": -20.3}, "spread_in_decades": 5.6}, {"celsius": 600, "log10_per_second": {"r²SCAN+rVV10": -8.3, "HSE06-D3(BJ)": -10.0, "rev-vdW-DF2": -6.7, "RPBE": -6.8}, "spread_in_decades": 3.3}]}]}, "states": {"about": "All of these are r²SCAN+rVV10's, unless a key names another method. An atom's number is its place in the cell, and a bonded neighbour is any atom within about 1.3 times the sum of the covalent radii, which at a saddle can be a mere contact. Energies count from the surface before the step, with any arriving gas far away. An imaginary wavenumber is from DFT's curvature along a direction that the optimiser's model gave, so its size is roughly a lower limit. Stiff vibrations are the harmonic ones above 1300 cm⁻¹, of the atoms around the reacting bonds alone. A slab's gap and edges are those of the whole thin slab at its k-points, surface states and underside included, so they aren't the material's own. Where a molecule has no bound empty level, its LUMO is a state of its box. The dipole is the whole cell's, and is positive where its positive end is on top. Bader's charges are from VASP's smooth valence density, in basins that critic2 found, and in tests lay up to 0.23 e from those of our DFT code (about 6% of Si's, and 10% of H's). ", "in_order": [{"state": "the surface before the step", "is": "a minimum", "bonded_neighbours_Å": {"La73": "O84 2.35, O82 2.35, O85 2.35, O64 2.72, O68 2.72, O67 2.72", "O82": "La73 2.35, La79 2.35, La74 2.35"}, "bader_charges_e": {"La73": 2.08, "O82": -1.37}, "gap_eV": {"r²SCAN+rVV10": 4.46, "HSE06-D3(BJ)": 5.38}, "band_edges_from_the_vacuum_eV": {"r²SCAN+rVV10": {"highest_filled": -5.8, "lowest_empty": -1.34}, "HSE06-D3(BJ)": {"highest_filled": -6.45, "lowest_empty": -1.07}}, "dipole_e_Å": 0.01}, {"state": "the arriving gas", "is": "a molecule of CHF₃", "lengths_Å": {"F93–C91": 1.34}, "stiff_vibrations_per_cm": [1368, 1372, 3106], "bonded_neighbours_Å": {"C91": "H92 1.09, F93 1.34, F95 1.34, F94 1.34", "F93": "C91 1.34"}, "bader_charges_e": {"C91": 1.88, "F93": -0.67}, "homo_lumo_gap_eV": {"r²SCAN+rVV10": 9.81, "HSE06-D3(BJ)": 10.62}}, {"state": "the path's start", "is": "a minimum", "energy_eV": -0.39, "lengths_Å": {"F93–C91": 1.34, "La73–F93": 3.41, "O82–C91": 2.95}, "stiff_vibrations_per_cm": [1319, 1382, 3150], "bonded_neighbours_Å": {"La73": "O85 2.35, O84 2.35, O82 2.36, O68 2.69, O64 2.71, O67 2.74", "O82": "La79 2.35, La73 2.36, La74 2.37", "C91": "H92 1.09, F94 1.33, F93 1.34, F95 1.36", "F93": "C91 1.34"}, "bader_charges_e": {"La73": 2.08, "O82": -1.37, "C91": 1.81, "F93": -0.68, "sum over the atoms from the gas": -0.03}, "gap_eV": {"r²SCAN+rVV10": 4.46, "HSE06-D3(BJ)": 5.38}, "dipole_e_Å": -0.01, "other_bonds_since_the_reactants": "La74–F95 formed"}, {"state": "the saddle", "is": "a saddle", "energy_eV": 1.73, "lengths_Å": {"F93–C91": 1.87, "La73–F93": 2.58, "O82–C91": 2.06}, "imaginary_wavenumber_per_cm": 484, "stiff_vibrations_per_cm": [1374, 3201], "bonded_neighbours_Å": {"La73": "O84 2.34, O85 2.35, O82 2.48, O64 2.61, O68 2.70, O67 2.88, F93 2.58", "O82": "La79 2.35, La73 2.48, La74 2.51", "C91": "H92 1.08, F95 1.32, F94 1.33", "F93": "La73 2.58, La74 2.83, La77 2.92"}, "bader_charges_e": {"La73": 2.11, "O82": -1.22, "C91": 1.52, "F93": -0.68, "sum over the atoms from the gas": -0.29}, "gap_eV": {"r²SCAN+rVV10": 2.71, "HSE06-D3(BJ)": 3.77}, "dipole_e_Å": 0.09, "other_bonds_since_the_reactants": "La74–F93, La74–F95 and La77–F93 formed"}, {"state": "the path's end", "is": "a minimum", "energy_eV": -2.04, "lengths_Å": {"F93–C91": 2.9, "La73–F93": 2.45, "O82–C91": 1.31}, "stiff_vibrations_per_cm": [1334, 1385, 3018], "bonded_neighbours_Å": {"La73": "O84 2.32, O85 2.35, O64 2.47, O82 2.71, O68 2.89, O67 2.93, F93 2.45", "O82": "C91 1.31, La79 2.46, La74 2.71, La73 2.71", "C91": "H92 1.10, O82 1.31, F94 1.38, F95 1.41", "F93": "La73 2.45, La77 2.49, La74 2.66"}, "bader_charges_e": {"La73": 2.14, "O82": -1.34, "C91": 1.77, "F93": -0.81, "sum over the atoms from the gas": -0.3}, "gap_eV": {"r²SCAN+rVV10": 4.28, "HSE06-D3(BJ)": 5.23}, "dipole_e_Å": -0.16, "other_bonds_since_the_reactants": "La58–O85, La74–F93, La74–F95 and La77–F93 formed"}]}, "structures": {"about": "Positions in Å of the reacting groups and the atoms that hold them, with the vacuum along +z. The minima and saddles are r²SCAN+rVV10's. The slab is periodic in its plane, so two bonded atoms may be printed a cell apart.", "the path's start": "O64 0.00 0.01 14.17; O67 3.92 -0.02 14.16; O68 1.92 3.37 14.17; La73 1.96 1.14 15.67; La74 -0.01 4.53 15.69; La77 3.94 4.54 15.66; La79 -1.97 1.13 15.64; O82 -0.02 2.25 16.33; O84 1.96 -1.13 16.28; O85 3.94 2.26 16.22; C91 0.69 3.14 19.05; H92 0.02 2.34 18.73; F93 1.94 2.93 18.58; F94 0.76 3.27 20.37; F95 0.26 4.32 18.54", "the saddle": "O64 0.03 0.12 14.22; O67 3.92 -0.18 14.10; O68 1.73 3.41 14.21; La73 1.92 1.15 15.69; La74 0.02 4.53 15.74; La77 3.87 4.58 15.73; La79 -2.01 1.12 15.61; O82 -0.15 2.18 16.59; O84 1.95 -1.10 16.31; O85 4.00 2.24 15.80; C91 0.49 2.71 18.47; H92 -0.24 1.93 18.60; F93 1.91 3.14 17.33; F94 1.42 2.55 19.42; F95 -0.01 3.94 18.52", "the path's end": "O64 0.13 0.30 14.33; O67 3.90 -0.29 14.11; O68 1.62 3.54 14.20; La73 1.95 1.13 15.77; La74 0.10 4.58 15.86; La77 3.82 4.58 15.76; La79 -2.09 1.08 15.47; O82 -0.34 2.10 16.86; O84 1.96 -1.11 16.36; O85 4.01 2.23 15.43; C91 -0.33 2.22 18.16; H92 -1.21 1.85 18.70; F93 2.11 3.25 16.99; F94 0.77 1.58 18.72; F95 -0.20 3.57 18.52"}, "notes_on_the_results": {"doubts": ["Another proposed path, which might be lower, came to nothing in DFT. A self-consistent calculation didn't converge."]}, "run_times": ["search for the step's paths with the learned potential PET-MAD and D3(BJ) (95 atoms): 2,648 s on 16 vCPUs (AMD EPYC).", "starts for a second search with the learned potential PET-MAD and D3(BJ) (95 atoms): 326 s on 8 vCPUs (AMD EPYC).", "searches for saddles and their ends with a learned potential, and not DFT (95 atoms): 25 s on one shared H100.", "single points on a second search's paths with the learned potential PET-MAD and D3(BJ) (95 atoms): 85 s on 4 vCPUs (AMD EPYC).", "r²SCAN+rVV10 relaxation in VASP, with the learned potential PET-MAD choosing the steps, 9 runs (90 to 95 atoms): 772 to 5,574 s each on 32 vCPUs (AMD EPYC, Intel Xeon).", "r²SCAN+rVV10 single point in VASP, after a rough start in RPBE, 11 runs (90 to 95 atoms): 411 to 1,525 s each on 32 vCPUs (AMD EPYC, Intel Xeon).", "r²SCAN+rVV10 relaxation of a molecule in VASP, with the learned potential PET-MAD choosing the steps (5 atoms): 305 s on 8 vCPUs (AMD EPYC).", "r²SCAN+rVV10 single point of a molecule in VASP, after a rough start in RPBE (5 atoms): 122 s on 8 vCPUs (AMD EPYC).", "r²SCAN+rVV10 search for saddles and their ends in VASP, with the learned potential PET-MAD choosing the steps (95 atoms): 22,476 s on 32 vCPUs (AMD EPYC).", "rev-vdW-DF2 single point in VASP, after a rough start in RPBE, 5 runs (90 to 95 atoms): 650 to 922 s each on 16 vCPUs (AMD EPYC, Intel Xeon).", "RPBE single point in VASP, after a rough start in RPBE, 5 runs (90 to 95 atoms): 418 to 829 s each on 16 vCPUs (AMD EPYC, Intel Xeon).", "HSE06-D3(BJ) single point in VASP, after a rough start in RPBE, 5 runs (90 to 95 atoms): 788 to 1,282 s each on 32 vCPUs (AMD EPYC, Intel Xeon).", "rev-vdW-DF2 single point of a molecule in VASP, after a rough start in RPBE (5 atoms): 44 s on 8 vCPUs (Intel Xeon).", "RPBE single point of a molecule in VASP, after a rough start in RPBE (5 atoms): 19 s on 8 vCPUs (Intel Xeon).", "HSE06-D3(BJ) single point of a molecule in VASP, after a rough start in RPBE (5 atoms): 35 s on 8 vCPUs (Intel Xeon).", "r²SCAN+rVV10 force constants by finite differences in VASP, 4 runs (90 to 95 atoms): 11,502 to 14,969 s each on 32 vCPUs (AMD EPYC).", "r²SCAN+rVV10 force constants by finite differences in VASP (5 atoms): 660 s on 8 vCPUs (AMD EPYC)."]}